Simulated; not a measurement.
{"formula": "Y2TiRh4Ge3", "space_group": "P-4m2", "property": "orbital make-up of the electronic states", "method": {"name": "r²SCAN, with Löwdin's projections of the states", "program": "our DFT code", "known_error": "In our tests on 61 crystals, our DFT code and VASP agreed within 0.05 eV on a centre and 1 point on a share nine times in ten, but another choice of orbitals often changes a share by 10 to 60% of itself, and typically moves a centre by 0.1 eV, or by 0.3 for an early metal's d and 0.7 for a metal's p."}, "notes": ["Our DFT code projects the states on free atoms' orbitals, made orthogonal by Löwdin's method, and our own script averages over energy, so counts and shares are approximate.", "A shell's centre is the mean energy of the middle 80% of its filled states, over all its element's atoms, and its marks are the means around their 10% and 90% points. Its count includes its share of the bonds, so a formally empty shell has one too.", "Energies are from the Fermi level, and states are counted down to −12 eV, or −17 for Y 4d, Ti 3d, Ge 4s and Ge 4p. A shell may have gaps between its marks, so its centre is a mean and needn't be a level. Weight in a distant band can pull a mark far out, and the centre too.", "Densities of states are of both spins, and are converged to about 5%, except beside narrow peaks and in dips. Those at the Fermi level are averaged over about 0.1 eV, so beside a steep edge they take in its tail.", "The rest of the states lies in shells that aren't named, such as most elements' outer s, or in no orbital, as between the atoms. Most metals' empty p shells aren't projected on, so their neighbours' counts and shares take in part of that weight.", "The d shell of Y is wide enough to take in part of the neighbours' states, so its weight in the filled states and at the Fermi level can be too high."], "structure": {"cell": {"a": 4.068, "c": 10.657}, "sites": [["Y", "2g", 0, 0.5, 0.2603], ["Ti", "1a", 0, 0, 0], ["Rh", "1c", 0.5, 0.5, 0.5], ["Rh", "1d", 0, 0, 0.5], ["Rh", "2g", 0, 0.5, 0.8581], ["Ge", "1b", 0.5, 0.5, 0], ["Ge", "2g", 0, 0.5, 0.6287]], "relaxed_in": "r²SCAN", "starting_structure": "a calculated one from the Alexandria database"}, "values": {"filled_shells": {"Y 4d": {"electrons_per_atom": 1.9, "centre_eV": -2.57, "lower_mark_eV": -7.0, "upper_mark_eV": -0.3}, "Ti 3d": {"electrons_per_atom": 2.8, "centre_eV": -2.16, "lower_mark_eV": -4.5, "upper_mark_eV": -0.2}, "Rh 4d": {"electrons_per_atom": 8.4, "centre_eV": -2.97, "lower_mark_eV": -4.8, "upper_mark_eV": -1.4}, "Ge 4s": {"electrons_per_atom": 1.3, "centre_eV": -9.51, "lower_mark_eV": -10.2, "upper_mark_eV": -5.4}, "Ge 4p": {"electrons_per_atom": 2.9, "centre_eV": -3.64, "lower_mark_eV": -5.4, "upper_mark_eV": -0.8}}, "states_at_the_fermi_level_per_eV_per_atom": 0.5, "mean_states_per_eV_per_atom_in_ranges_from_the_fermi_level": {"−1.5 to 0 eV": 0.56, "−0.3 to 0 eV": 0.6, "0 to 0.3 eV": 0.6, "0 to 1.5 eV": 0.58}, "shares_at_the_fermi_level_percent": {"Rh 4d": 25, "Y 4d": 23, "Ti 3d": 22, "Ge 4p": 19, "Ge 4s": 2, "the rest": 8}, "states_at_the_fermi_level_per_eV_per_atom_of_its_element": {"Y 4d": 0.57, "Ti 3d": 1.12, "Rh 4d": 0.32, "Ge 4s": 0.038, "Ge 4p": 0.32}}, "ground_state": {"method": "r²SCAN", "program": "our DFT code", "energy_above_hull_meV_per_atom": 21, "magnetic_order": "none"}, "notes_on_the_results": {"notes": ["Within 1.5 eV of the Fermi level the density of states, per eV and atom and averaged over about 0.1 eV, is highest (0.92) at +0.35 eV. Within 1.5 eV of the Fermi level it is lowest (0.38) at +0.80 eV."]}, "run_times": {"this_property": ["Our DFT code, r²SCAN single point with density of states (10 atoms, 324 k-points, 1,792-point k-mesh for the density of states): 36 s on 16 vCPUs (AMD EPYC)."]}}